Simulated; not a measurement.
{"formula": "ThTiO4", "space_group": "I4_1/amd", "property": "effective masses", "method": {"name": "r²SCAN without spin–orbit coupling or phonons, as the bare bands' conductivity masses, averaged over each edge's carriers at 300 K", "program": "The DFT code and BoltzTraP2 26.3.1", "known_error": "We have no test on the bands of thorium, whose masses depend strongly on the functional."}, "notes": ["A carrier's mass is the harmonic mean over directions.", "The distance to the next band is the least at one k-point, among the states within 0.1 eV of the edge.", "In reality an actinide's 5f bands are much changed by spin–orbit coupling and by correlation, which are left out, so the figures for any edge that is made of them are only a rough guide.", "Coordinates of k are in the reciprocal axes of the conventional cell.", "The remaining notes are on the crystal's structure and ground state.", "In a wide-gap oxide of Ti, V, Nb, Ta, Mo or W, the gap in r²SCAN is typically 0 to 15% below the measured edge of absorption, by our tests."], "structure": {"origin_choice": 2, "cell": {"a": 7.319, "c": 6.678}, "sites": [["Th", "4a", 0, 0.75, 0.125], ["Ti", "4b", 0, 0.25, 0.375], ["O", "16h", 0, 0.0669, 0.1918]], "relaxed_in": "r²SCAN", "starting_structure": "a calculated one, made by putting other elements into a structure from the Materials Project or the Crystallography Open Database and relaxing it with the learned potential PET-OMat"}, "values": {"electron_mass_mₑ": 2.0, "electron_masses_by_direction_mₑ": {"in the ab plane": 2.5, "along c": 1.4}, "electron_density_of_states_mass_mₑ": 2.0, "effective_density_of_conduction_states_at_300_K_per_cm3": 6.9e+19, "conduction_bottom_at": "Γ", "distance_to_the_next_conduction_band_eV": 0.21, "hole_mass_mₑ": 1.2, "hole_masses_by_direction_mₑ": {"in the ab plane": 1.0, "along c": 1.9}, "hole_density_of_states_mass_mₑ": 5.0, "effective_density_of_valence_states_at_300_K_per_cm3": 2.8e+20, "valence_top_at": "zone-boundary point k = (0.5, 0, 0.5)", "distance_to_the_next_valence_band_eV": 0.0}, "ground_state": {"method": "r²SCAN", "program": "dft", "energy_above_hull_meV_per_atom": 33, "magnetic_order": "none"}, "run_times": {"this_property": ["r²SCAN single point with band energies (12 atoms, 4×4×4 k-mesh, bands at 40 k-points): 12 s on 4 vCPUs (Intel Xeon).", "r²SCAN single point with band energies, 5 runs (12 atoms, 4×4×4 k-mesh): from 6 s (bands at 113 k-points) to 22 s (bands at 320 k-points) on 16 vCPUs (Intel Xeon), summing to 69 s.", "BoltzTraP2, band interpolation and Boltzmann transport (12 atoms, 6 bands, 596 irreducible k-points): 26 s on 4 vCPUs (AMD EPYC).", "Together these used 21 vCPU-minutes."]}}